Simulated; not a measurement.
{"formula": "Rb2Pu2HfS6", "space_group": "C2/m", "property": "electric field gradients and quadrupole couplings", "method": {"name": "r²SCAN+rVV10", "program": "dft", "known_error": "In our tests on 74 crystals, none a known magnet or with a U, 83 quadrupole couplings lay typically 10% from the measured ones, but small ones can be far off, and in four salts with nearly degenerate d orbitals Fe's Mössbauer splittings were mostly 1.6 to 3 times too large."}, "notes": ["The gradients are for atoms at rest. Vzz is the tensor's principal value of largest size. A coupling is the size of eQVzz/h, for the isotope's tabulated quadrupole moment Q (Stone, IAEA, INDC(NDS)-0833, 2021). A site's number counts its element's sites in the structure's order.", "Spin–orbit coupling is left out, which can move the gradients at and beside Pu and Hf. In our tests it moved some heavy elements' by next to nothing, and Bi's in Bi₂Se₃ by over half.", "The remaining notes are on the crystal's structure and ground state.", "A partly filled 5f shell has several states in r²SCAN, and a calculation can end in one that is up to 0.1 eV per atom above the lowest, with another gap and another ranking of the magnetic orders.", "r²SCAN puts the filled 5f levels of plutonium too high and the empty ones too low, so the real gap may be much wider than r²SCAN's.", "With spin–orbit coupling a gap in r²SCAN+rVV10 is usually too narrow, so it needn't be nearer the real one than the gap without.", "r²SCAN+rVV10 can choose the wrong magnetic order, or give one to a crystal that really has none."], "caution": "The crystal's structure or ground state is in some doubt; see the notes after the results.", "structure": {"cell": {"a": 6.961, "b": 11.83, "c": 8.056, "beta": 107.03}, "sites": [["Rb", "4g", 0, 0.1715, 0], ["Pu", "4h", 0, 0.3339, 0.5], ["Hf", "2c", 0, 0, 0.5], ["S", "4i", 0.2422, 0, 0.3132], ["S", "8j", 0.2196, 0.155, 0.6877]], "relaxed_in": "r²SCAN+rVV10", "starting_structure": "a calculated one from the Alexandria database"}, "values": {"sites": {"Rb": {"Vzz_1e21_V_per_m2": -5.54, "asymmetry": 0.16, "Vzz_axis": "at 45° to its shortest bond (to S)", "isotope": "87Rb", "quadrupole_coupling_size_MHz": 17.9, "highest_NQR_line_MHz": 8.98}, "Pu": {"Vzz_1e21_V_per_m2": null}, "Hf": {"Vzz_1e21_V_per_m2": -2.34, "asymmetry": 0.12, "isotope": "177Hf", "quadrupole_coupling_size_MHz": 191, "highest_NQR_line_MHz": 40.8}, "S1": {"Vzz_1e21_V_per_m2": 1.08, "asymmetry": 0.61, "isotope": "33S", "quadrupole_coupling_size_MHz": 1.81, "highest_NQR_line_MHz": 0.959}, "S2": {"Vzz_1e21_V_per_m2": 1.78, "asymmetry": 0.75, "isotope": "33S", "quadrupole_coupling_size_MHz": 2.98, "highest_NQR_line_MHz": 1.63}}}, "ground_state": {"method": "r²SCAN+rVV10", "program": "dft", "energy_above_hull_meV_per_atom": 10, "magnetic_order": "antiferromagnetic"}, "notes_on_the_results": {"notes": ["In 10²¹ V/m², Vzz comes out as +20.4 (asymmetry 0.09) at Pu. That isn't given as a value, since the f shell may be partly filled, and this calculation can't be relied on for which of its orbitals are filled.", "The gradients are those of the magnetic state, whose order, uneven filling of the orbitals or slight distortion can give a site a gradient or an asymmetry that the structure's symmetry forbids. Where it makes a site's atoms differ, the largest is given. Vzz runs from +1.59 to +1.78 at S2. An NQR line leaves out the hyperfine field of that order, which would split it.", "The remaining notes are on the crystal's structure and ground state.", "The ground state's moments on plutonium are the spins alone, without the orbital moments that spin–orbit coupling brings. The real moments on plutonium, and their order, may be quite different, or they may vanish.", "In its magnetic order, a distortion strains the crystal by up to 0.3%, which is averaged out in the structure that is given."]}, "run_times": {"this_property": ["r²SCAN+rVV10 single point with electric field gradients (22 atoms, 90 k-points, spin-polarised): 3.3 min on 16 vCPUs (AMD EPYC)."]}}